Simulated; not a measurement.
{"formula": "CuFeS2", "space_group": "I-42d", "property": "the optical frequencies, with the atoms that move in each", "method": {"name": "lattice dynamics at Γ, starting from the crystal as relaxed in revPBE+D3", "program": "our DFT code", "run_in": "revPBE+D3", "as_run": ["Our DFT code calculated the vibrations at Γ by perturbation theory in revPBE+D3, for the relaxed crystal, in its magnetic order."], "in_general": "The harmonic frequencies at the zone centre of the primitive cell are calculated in the ground state's own method and magnetic order, for a metal or an insulator. They leave out the longitudinal shift, anharmonicity and the rest of the zone, so they can't show that a crystal is stable. Against 15 or more crystals' measurements, r²SCAN's and HSE06's highest frequency was typically 2 or 3% off, more if soft. Our DFT code gives the force constants, or VASP the forces on displaced atoms, from which our own scripts take them. The scripts impose the crystal's symmetry and the acoustic sum rule, and find the modes.", "caveats": ["The ground state's runs didn't search the filling of the open d or f shell, so a state of lower energy, perhaps with a gap, may have been missed."]}, "notes": ["Our DFT code calculated the vibrations at Γ by perturbation theory in revPBE+D3, for the relaxed crystal, in its magnetic order."], "caution": "Some of these results are doubtful; see the notes after them.", "structure": {"cell": {"a": 5.158, "c": 10.122}, "sites": [["Cu", "4a", 0, 0, 0], ["Fe", "4b", 0, 0, 0.5], ["S", "8d", 0.259, 0.25, 0.125]], "relaxed_in": "revPBE+D3", "starting_structure": "a measured one from the Crystallography Open Database"}, "values": {"lowest_optical_vibration_at_Γ_in_cm⁻¹": 65, "highest_vibration_at_Γ_without_the_longitudinal_shift_in_cm⁻¹": 398}, "notes_on_the_results": {"notes": ["Optical vibrations at Γ in cm⁻¹, each with the element that has the largest share of its kinetic energy: 65 (×2, 68% Cu), 67 (48% Cu), 71 (41% Cu), 85 (×2, 53% Fe), 202 (×2, 53% Cu), 205 (49% Cu), 292 (72% S), 300 (×2, 72% S), 308 (100% S), 308 (100% S), 343 (×2, 63% S), 346 (100% S), 361 (69% S), 387 (×2, 66% S), 398 (70% S).", "Each element's frequency in cm⁻¹, if one of its atoms moved in every primitive cell, all in step, with the other atoms held, as a root mean square over sites and directions: Cu 161, Fe 236 and S 298. The root mean square of all the frequencies at Γ, with the three acoustic ones as zero, is 254 cm⁻¹."], "on_the_method": {"caveats": ["D3's coefficients change steeply with this crystal's size, which may have given it a false cell, energy, modulus or magnetic order."]}}, "run_times": {"this_calculation": ["Our DFT code, revPBE+D3 DFPT Γ-point phonons with their ground state (8 atoms, 800 k-points, spin-polarised): 15 min on 16 vCPUs (AMD EPYC)."]}}